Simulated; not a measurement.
{"formula": "SrGeO3", "space_group": "P-1", "property": "large polarons", "method": {"name": "r²SCAN, by Fröhlich's model and Feynman's solution of it, from the band masses, the Born charges and the vibrations at Γ", "program": "dft", "known_error": "In our tests on six simple semiconductors and halides, the electrons' coupling lay within 20% of the value that follows from measurements in five (listed by Devreese, arXiv:cond-mat/0004497) and was half of it in CuCl (whose measured phonon we took from memory), and holes, edges of d or f bands and compounds of Pb, Bi or Po weren't tested."}, "notes": ["Masses are in electron masses, at the polar phonons' energy from each band edge, and α is the Fröhlich coupling. The model leaves out short-range forces, which can trap a carrier whatever its α.", "The remaining notes are on the crystal's structure and ground state.", "The gap in r²SCAN is typically 20 to 30% too narrow, by our tests."], "values": {"electron_frohlich_coupling": 2.56, "electron_polaron_binding_meV": 128, "electron_polaron_mass_m_e": 0.72, "hole_frohlich_coupling": null, "hole_polaron_binding_meV": null, "hole_polaron_mass_m_e": null, "mean_longitudinal_polar_phonon_meV": 48}, "structure": {"cell": {"a": 8.664, "b": 9.956, "c": 11.178, "alpha": 73.93, "beta": 89.95, "gamma": 77.87}, "sites": [["Sr", "2i", 0.0681, 0.1484, 0.1562], ["Sr", "2i", 0.1011, 0.1488, 0.5155], ["Sr", "2i", 0.2483, 0.4979, 0.0105], ["Sr", "2i", 0.2486, 0.5023, 0.5087], ["Sr", "2i", 0.4153, 0.8501, 0.3371], ["Sr", "2i", 0.4237, 0.8425, 0.9858], ["Ge", "2i", 0.0032, 0.4952, 0.7507], ["Ge", "2i", 0.1056, 0.7909, 0.2165], ["Ge", "2i", 0.2406, 0.2034, 0.861], ["Ge", "2i", 0.2546, 0.7949, 0.7108], ["Ge", "2i", 0.4, 0.2037, 0.359], ["Ge", "2i", 0.4972, 0.5068, 0.7487], ["O", "2i", 0.0037, 0.5866, 0.86], ["O", "2i", 0.0426, 0.4141, 0.4035], ["O", "2i", 0.0774, 0.8963, 0.635], ["O", "2i", 0.0903, 0.1094, 0.8434], ["O", "2i", 0.1234, 0.6265, 0.178], ["O", "2i", 0.1308, 0.7631, 0.3757], ["O", "2i", 0.1849, 0.3684, 0.7403], ["O", "2i", 0.2308, 0.8965, 0.1409], ["O", "2i", 0.2436, 0.76, 0.8708], ["O", "2i", 0.2507, 0.2393, 0.0035], ["O", "2i", 0.2732, 0.1024, 0.3294], ["O", "2i", 0.3148, 0.6288, 0.6745], ["O", "2i", 0.3675, 0.2398, 0.5009], ["O", "2i", 0.3836, 0.3672, 0.2382], ["O", "2i", 0.4015, 0.8937, 0.6467], ["O", "2i", 0.42, 0.0971, 0.8444], ["O", "2i", 0.4539, 0.5865, 0.3588], ["O", "2i", 0.4949, 0.4154, 0.903]], "relaxed_in": "r²SCAN", "starting_structure": "a measured one from the Crystallography Open Database"}, "ground_state": {"method": "r²SCAN", "program": "dft", "energy_above_hull_meV_per_atom": 0, "magnetic_order": "none"}, "notes_on_the_results": {"notes": ["ε∞ is 3.01 and ε₀ is 9.00, and 1/ε∞ − 1/ε₀, as a mean over directions, is 0.221. The longitudinal polar modes that screen most lie between 20 and 104 meV. One mean stands for them only roughly.", "Electrons, at Γ: the conductivity mass is 0.43, and α uses ⟨√m⟩² = 0.43. Summed over the polar modes, α is 2.56, and with a mean phonon of 48 meV the length √(ħ/2mω) is 13.6 Å. The polaron is bound by 128 meV, and its mass is 0.72.", "Holes, at Γ: their bands are flat in some direction, so they have no mass, and the model doesn't apply."]}, "run_times": {"this_property": ["r²SCAN DFPT Γ-point phonons, permittivity and Born charges with their ground state (60 atoms, 12 k-points, further k-points of its own for the field's response): 6.8 min on 16 vCPUs (AMD EPYC).", "r²SCAN single point with band energies, 3 runs (60 atoms, 12 k-points): from 23 s (bands at 30 k-points) to 4.0 min (bands at 189 k-points) on 16 vCPUs, summing to 4.9 min.", "Together these used 3.1 vCPU-hours."]}}